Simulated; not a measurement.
{"title": "F₂ breaking the Ge–Ge back bond of (*Ge)₂GeF₂, on Ge(100)-(2×1), with one H on each dimer atom (after 1 HF)", "sort": "cleavage of a back bond", "process": "chemical etching, by neutral molecules or atoms in a vacuum, with no ions, light or solvent", "equation": "(*Ge)₂GeF₂ + F₂(g) → (*Ge)GeF₃ + *GeF", "notation": "A star marks an atom that is bound to the rest of the solid, a dot a dangling bond, and (g) one molecule or atom in the gas.", "surface": "Ge(100)-(2×1), with one H on each dimer atom. On the reacting Ge atom, F took the place of H. The surface had already been through (*Ge)₂(*GeH)GeF + HF(g) → (*Ge)₂GeF₂ + *GeH₂. Each earlier step gave the lowest such product that a search found, whatever its barrier.", "molecules": ["F₂, fluorine"], "series": [{"series": "A molecule breaks one of a surface atom's bonds (the proton's relay: none; the surface: Ge(100)-(2×1), with one H on each dimer atom; the site: 1; the bond: to *Ge (a back bond); the atom's end groups: F₂; the atom's bonds to the solid: 2; the earlier steps: 1 × HF)", "what_changes": "the etchant", "here": "F₂"}, {"series": "A molecule breaks one of a surface atom's bonds (the etchant: F₂; the proton's relay: none; the atom's end groups: F₂; the atom's bonds to the solid: 2; the earlier steps: 1 × HF; the kind of bond: one to the solid)", "what_changes": "the surface and its site, and where an atom has unlike bonds the one that breaks", "here": "Ge(100)-(2×1), with one H on each dimer atom; site 1; (*Ge)₂GeF₂; bond to *Ge (a back bond)"}, {"series": "A molecule breaks one of a surface atom's bonds (the etchant: F₂; the proton's relay: none; the surface: Ge(100)-(2×1), with one H on each dimer atom; the site: 1; the atom's end groups at first: F; the kind of bond: one to the solid; the earlier steps' gas: HF)", "what_changes": "the number of earlier steps on that atom, and where an atom has unlike bonds the one that breaks", "here": "1, (*Ge)₂GeF₂, bond to *Ge (a back bond)"}, {"series": "A molecule breaks one of a surface atom's bonds (the etchant: X₂; the proton's relay: none; the surface: Ge(100)-(2×1), with one H on each dimer atom; the site: 1; the bond: to *Ge (a back bond); the atom's end groups: X₂; the atom's bonds to the solid: 2; the earlier steps: 1 × HX)", "what_changes": "the halogen X", "here": "F"}], "method": {"slab": "The slab was cut from the bulk crystal, with 7 atomic layers and an H-capped back. The lowest 2 layers and their H are held. For this record DFT relaxed all but the 32 held atoms of the slab's 82 (Ge₅₆H₂₄F₂), in a periodic cell of 11.31 by 11.31 Å at 90° (1.28 nm²) that is 25 Å high. The cell's sides and the held atoms' places were set beforehand, with our DFT code, another plane-wave PAW code.", "dft": "Plane-wave PAW DFT in VASP 6.6.1, with a cutoff of 500 eV, a 2×2 mesh of k-points shifted from Γ by 0.5 and 0.5 of a step, Gaussian smearing of 0.01 eV and a dipole correction. Each gas is one molecule in a box, at the same cutoff. The PAW datasets are VASP's F_GW_new, Ge_GW, Ge_d and H_GW, whose projectors are applied in real space on slabs. Of an element's two, the one with the d shell as valence is for its atoms in the bonds that the search named, those that leave, those bound to N, O or F before the step, and a gas's. Structures were converged on r²SCAN+rVV10's own forces, to 0.045 eV/Å unless a doubt says otherwise, by our optimiser, in which a learned potential only chooses the next point. Each energy is then a single point from a fresh start, with its total moment held at a whole number. Where a closed shell on a slab had orbitals that polarise easily, or a narrow gap, a start with opposed moments was tried too, and a triplet if that won, if the gap was narrow or, in r²SCAN+rVV10, if one atom had filled and empty levels close together. A molecule with a small gap was tried at other total moments. Other methods began from r²SCAN+rVV10's moments, and on a slab kept an open shell's total. The lowest state is given, and that search can miss a lower one. The values in HSE06-D3(BJ), rev-vdW-DF2 and RPBE are such single points on r²SCAN+rVV10's structures, and not those methods' own minima or saddles. RPBE has no dispersion term, so can put a state that dispersion binds, as it does a large adsorbed molecule, far too high. Short launches in RPBE start each run, seed its spins, and print the charges of r²SCAN+rVV10's orbitals, which they then hold still. Their energies and forces, of which VASP can warn, aren't used. HSE06's exact exchange is on VASP's coarser grid (PRECFOCK = Fast), which by an estimate puts about 1% of such cases off by 0.02 to 0.05 eV, or over 10% of a small value.", "search": "Paths were searched with the potential PET-MAD (PET-MAD-S 1.6, learned from r²SCAN without spin), with D3(BJ) added. From 2 choices of reacting atoms it relaxed 80 poses with the bonds half made, tried to climb from 12 of them to saddles, and drove the bonds from 26 other starts, and found 0 paths. A path, or another reaction altogether, may exist. Beside those counts, a second search from 29 new starts, with another learned potential, offered DFT no further path. Paths that begin after some other reaction were refused. That was so for 10 of the first search's tries, so another reaction may come first. Products with no other broken bond were also sought from every side of the bond. A further try sought open lines along which to lead the etchant to the bond, but none looked promising in PET-MAD, so DFT followed none.", "zero_point_terms": "They are harmonic, from the vibrations of 11 atoms at and around the reacting bonds, with all the others held. DFT's are from central differences of 0.03 Å, which soften the turning of an X–H, so that a free H₂'s or HF's reads up to about 200i cm⁻¹. "}, "known_errors": ["Where 17 saddles from the same search were set against experiments, mostly for small molecules on silicon and metals, r²SCAN+rVV10's energy from the gas was off by 0.38 eV on average (70% of their mean size), and too low in 16. Against seven measured activation energies of eliminations from silanes, halodisilanes and germanes in the gas, r²SCAN+rVV10 with zero-point terms was off by 0.18 eV on average (8%), and missed our mark on the changes between like reactions (0.28 eV off, or about 100% of their mean size). On those molecules ωB97M-V (7%) and CCSD(T) (5%) met our marks. The highest step of one atom's removal didn't predict the measured activation energies of eight whole etches of Si and SiO₂, and missed our mark. Three of those, all by halogens or their atoms, had a stage for which no path to a stable product was found, and the other five were off by 0.8 eV on average (about 80%). These checks, and any counts of repeated searches, are from calculations in our DFT code, another code. The quickest 26 of 28 steps that were searched afresh in both codes had the same sort of outcome, though in one a search found only a part of the path. Their r²SCAN+rVV10 barriers and other energies differed by a mean 0.018 eV (under 2%), and by at most 0.05 eV but for two reaction energies (0.13 and 0.28 eV), whose searches probably found different products. The other 2 weren't compared.", "In a random 44 steps with a whole barrier, a harder search from another seed moved that by a mean 0.04 eV (3%), and lowered no highest saddle by over 0.05 eV, but in two it found only a barrier 0.3 or 0.5 eV (5 or 48%) higher. Of eight with a partial or stray path, it lowered one by 1.05 eV (75% of those barriers' mean). Of 11 with no barrier, it gave a saddle in one. ", "Energies are electronic ones, extrapolated to no smearing, with no zero-point, thermal or entropy terms and no spin–orbit coupling. They hold for this slab and coverage, and the slab's size wasn't varied for this case.", "A surface that earlier steps prepared may not be in its lowest form. "], "doubts": ["In this step both of the molecule's halves form new bonds. A step in which one atom is taken and the rest escapes as a radical wasn't searched, and may be easier."], "reacting_bonds": {"mechanism_searched": "The reacting Ge atom gains F, and the Ge atom from which it parts gains F.", "where_the_product's_search_began": "directly", "bonds_to_form": ["Ge49–F83", "Ge42–F84"], "bonds_to_break": ["F83–F84", "Ge49–Ge42"]}, "outcome": "No path for this step was found, so the barrier is unknown. The search ended thus: “The search with the potential found no path.” The product is the lowest that a separate search with the potential found, relaxed by DFT. That was the first search's, and a lower one was then found.", "values": [{"quantity": "barrier", "definition": "No path was found.", "eV": null}, {"quantity": "reaction energy", "definition": "The energy of the surface after the step less that of the reactants apart. It's negative where the step releases energy.", "eV": {"r²SCAN+rVV10": -6.17, "HSE06-D3(BJ)": -5.85, "rev-vdW-DF2": -5.82, "RPBE": -5.18}, "agreement": "The slab's 3 methods with dispersion agree on the sign, and span 0.35 eV, or 6% of r²SCAN+rVV10's value. RPBE, without dispersion, has the same sign as r²SCAN+rVV10.", "zero_point_term_to_add_eV": {"r²SCAN+rVV10": 0.05}}, {"quantity": "reaction energy to the lowest product found", "definition": "The same equation's energy, to the lowest product of a separate search over sites and conformers, which a learned potential proposed and DFT relaxed. No path to that product was calculated. This case's series take this value. Its route or site: directly. In it Ge41 is bonded to F84, Ge36, Ge56 and Ge33; Ge49 is bonded to F83, F80, F81, F84 and Ge42; F83 is bonded to Ge49; F84 is bonded to Ge41 and Ge49.", "eV": {"r²SCAN+rVV10": -6.36, "HSE06-D3(BJ)": -6.07, "rev-vdW-DF2": -5.98, "RPBE": -5.41}, "agreement": "The slab's 3 methods with dispersion agree on the sign, and span 0.38 eV, or 6% of r²SCAN+rVV10's value. RPBE, without dispersion, has the same sign as r²SCAN+rVV10."}], "states": {"about": "All of these are r²SCAN+rVV10's, unless a key names another method. An atom's number is its place in the cell, and a bonded neighbour is any atom within about 1.3 times the sum of the covalent radii, which at a saddle can be a mere contact. Energies count from the surface before the step, with any arriving gas far away. Stiff vibrations are the harmonic ones above 1300 cm⁻¹, of the atoms around the reacting bonds alone. A slab's gap and edges are those of the whole thin slab at its k-points, surface states and underside included, so they aren't the material's own. Those points omit Γ, so they can overstate even the slab's gap, and serve only to compare states. Where a molecule has no bound empty level, its LUMO is a state of its box. The dipole is the whole cell's, and is positive where its positive end is on top. Bader's charges are left out where their basins were doubtful, and on a slab with covalent bonds between like atoms, where their signs can mislead. Hirshfeld's are on another scale, and are usually several times smaller. ", "in_order": [{"state": "the surface before the step", "is": "a minimum", "lengths_Å": {"Ge49–Ge42": 2.43}, "stiff_vibrations_per_cm": [2097], "bonded_neighbours_Å": {"Ge42": "Ge49 2.43, Ge50 2.44, Ge37 2.45, Ge34 2.47", "Ge49": "F81 1.75, F80 1.77, Ge42 2.43, Ge41 2.44"}, "hirshfeld_charges_e": {"Ge42": -0.01, "Ge49": 0.33}, "gap_eV": {"r²SCAN+rVV10": 1.46, "HSE06-D3(BJ)": 1.83}, "band_edges_from_the_vacuum_eV": {"r²SCAN+rVV10": {"highest_filled": -5.26, "lowest_empty": -3.79}, "HSE06-D3(BJ)": {"highest_filled": -5.45, "lowest_empty": -3.62}}, "dipole_e_Å": -0.27}, {"state": "the arriving gas", "is": "a molecule of F₂", "lengths_Å": {"F83–F84": 1.4}, "bonded_neighbours_Å": {"F83": "F84 1.40", "F84": "F83 1.40"}, "hirshfeld_charges_e": {"F83": 0.0, "F84": 0.0}, "homo_lumo_gap_eV": {"r²SCAN+rVV10": 4.66, "HSE06-D3(BJ)": 7.13}}, {"state": "the surface after the step", "is": "a minimum", "energy_eV": -6.17, "lengths_Å": {"Ge49–F83": 1.76, "Ge42–F84": 1.86, "F83–F84": 2.48, "Ge49–Ge42": 3.56}, "stiff_vibrations_per_cm": [2109], "bonded_neighbours_Å": {"Ge42": "F84 1.86, Ge34 2.43, Ge50 2.44, Ge37 2.47", "Ge49": "F80 1.73, F83 1.76, F81 1.77, F84 2.18, Ge41 2.44", "F83": "Ge49 1.76", "F84": "Ge42 1.86, Ge49 2.18"}, "hirshfeld_charges_e": {"Ge42": 0.17, "Ge49": 0.47, "F83": -0.21, "F84": -0.19}, "gap_eV": {"r²SCAN+rVV10": 1.52, "HSE06-D3(BJ)": 1.88}, "band_edges_from_the_vacuum_eV": {"r²SCAN+rVV10": {"highest_filled": -5.58, "lowest_empty": -4.06}, "HSE06-D3(BJ)": {"highest_filled": -5.78, "lowest_empty": -3.89}}, "dipole_e_Å": -0.47, "other_bonds_since_the_reactants": "Ge49–F84 formed"}]}, "structures": {"about": "Positions in Å of the reacting groups and the atoms that hold them, with the vacuum along +z. The minima and saddles are r²SCAN+rVV10's. The slab is periodic in its plane, so two bonded atoms may be printed a cell apart.", "the surface before the step": "Ge34 5.65 8.53 12.69; Ge37 8.45 5.60 12.51; Ge41 4.23 4.14 13.99; Ge42 7.18 7.08 13.99; Ge49 5.57 5.75 15.23; Ge50 9.04 7.97 15.30; F80 4.39 6.92 15.83; F81 6.17 5.14 16.76", "the surface after the step": "Ge34 5.65 8.63 12.58; Ge37 8.40 5.56 12.57; Ge41 4.23 4.07 14.03; Ge42 7.19 7.26 13.88; Ge49 5.57 4.82 15.92; Ge50 9.03 7.97 15.32; F80 4.89 5.78 17.18; F81 5.72 3.29 16.80; F83 7.30 5.14 15.92; F84 5.72 6.75 14.90"}, "run_times": ["r²SCAN+rVV10 relaxation in VASP, with the learned potential PET-MAD choosing the steps, 2 runs (80 atoms): 592 to 1,273 s each on 16 vCPUs (AMD EPYC).", "r²SCAN+rVV10 single point in VASP, after a rough start in RPBE, 9 runs (80 to 84 atoms): 241 to 2,344 s each on 32 vCPUs (AMD EPYC, Intel Xeon).", "search for the lowest product with the learned potential PET-MAD and D3(BJ), 2 runs (82 to 84 atoms): 185 to 292 s each on 16 vCPUs (AMD EPYC).", "r²SCAN+rVV10 relaxation of a molecule in VASP, with the learned potential PET-MAD choosing the steps, 2 runs (2 atoms): 112 to 123 s each on 8 vCPUs (AMD EPYC).", "r²SCAN+rVV10 single point of a molecule in VASP, after a rough start in RPBE, 2 runs (2 atoms): 94 to 95 s each on 8 vCPUs (AMD EPYC).", "r²SCAN+rVV10 relaxation in VASP, with the learned potential PET-MAD choosing the steps, 5 runs (82 to 84 atoms): 317 to 1,957 s each on 32 vCPUs (AMD EPYC, Intel Xeon).", "relaxations with the learned potential PET-MAD and D3(BJ) (82 atoms): 164 s on 8 vCPUs (AMD EPYC).", "search for the step's paths with the learned potential PET-MAD and D3(BJ), 2 runs (84 atoms): 563 to 3,274 s each on 16 vCPUs (AMD EPYC, Intel Xeon).", "starts for a second search with the learned potential PET-MAD and D3(BJ), 2 runs (84 atoms): 156 to 351 s each on 8 vCPUs (AMD EPYC).", "searches for saddles and their ends with a learned potential, and not DFT, 2 runs (84 atoms): 132 to 181 s each on one shared H100.", "rev-vdW-DF2 single point of a molecule in VASP, after a rough start in RPBE (2 atoms): 82 s on 8 vCPUs (AMD EPYC).", "RPBE single point of a molecule in VASP, after a rough start in RPBE (2 atoms): 48 s on 8 vCPUs (AMD EPYC).", "HSE06-D3(BJ) single point of a molecule in VASP, after a rough start in RPBE (2 atoms): 30 s on 8 vCPUs (AMD EPYC).", "rev-vdW-DF2 single point in VASP, after a rough start in RPBE, 4 runs (82 to 84 atoms): 206 to 1,358 s each on 16 vCPUs (AMD EPYC, Intel Xeon).", "RPBE single point in VASP, after a rough start in RPBE, 4 runs (82 to 84 atoms): 161 to 894 s each on 16 vCPUs (AMD EPYC, Intel Xeon).", "HSE06-D3(BJ) single point in VASP, after a rough start in RPBE, 4 runs (82 to 84 atoms): 620 to 4,625 s each on 32 vCPUs (AMD EPYC, Intel Xeon).", "r²SCAN+rVV10 force constants by finite differences in VASP, 4 runs (82 to 84 atoms): 2,512 to 7,750 s each on 32 vCPUs (AMD EPYC, Intel Xeon).", "r²SCAN+rVV10 force constants by finite differences in VASP (2 atoms): 323 s on 8 vCPUs (AMD EPYC).", "r²SCAN+rVV10 search for saddles and their ends in VASP, with the learned potential PET-MAD choosing the steps (84 atoms): 7,125 s on 32 vCPUs (AMD EPYC).", "search for open lines to the bond with the learned potential PET-MAD and D3(BJ) (84 atoms): 675 s on 16 vCPUs (AMD EPYC).", "search for an intact product with the learned potential PET-MAD and D3(BJ) (84 atoms): 384 s on 16 vCPUs (AMD EPYC)."]}